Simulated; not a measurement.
{"step": "Ir(CH3C(O)CHC(CH2)O)(acac)2* → Ir(acac)2* + CH3C(O)CHC(CH2)O*", "abbreviations": {"acac": "acetylacetonate, C5H7O2"}, "face": "IrAl(110)", "about": "Part of a network of reactions for the thermal atomic layer deposition of IrAl on itself. The slab was cut from the crystal at rev-vdW-DF2's lattice (a = 3.006 Å), and is 6.5 Å thick, with its lowest 50% of atoms held and Al and Ir outermost. In rev-vdW-DF2 it had the lowest surface energy, by only 1 to 3%, of 8 endings of 5 low-index faces that aren't polar, each in its smallest cell, at chemical potentials midway between those of the film's equilibria with its two neighbouring solids. In rev-vdW-DF2's tests of this slab with Cl, CO and an adatom, a finer k-mesh than the energies' moved an energy of adsorption by up to 0.04 eV (2.2%), a wider cell (where the site was the same) by 0.02 eV (1.0%), and more held layers by 0.08 eV (4.1%), where the percentages are of those energies' mean size.", "method": "Plane-wave PAW DFT in our DFT code. rev-vdW-DF2 made the structures and vibrations, from starts that learned potentials proposed, and r²SCAN+rVV10, optB88-vdW and RPBE are single points on those structures. optB88-vdW is close kin to rev-vdW-DF2, so their agreement shows little, and RPBE has no dispersion, so it binds large fragments too weakly. A star marks what is adsorbed. Each fragment is alone in its cell on a clean face, where a film that grows is crowded and rough. Energies are electronic, with no zero-point energy unless they say so. The slab is Al56Ir56, with its lowest 56 atoms held, in a cell of 1.79 nm² by 27.5 Å, with a dipole correction. Its k-mesh is 2×2 shifted for structures and 2×2 shifted for energies, which are extrapolated from a Gaussian smearing of 0.2 eV. Each energy had a search for lower electronic states. rev-vdW-DF2's also tested for a magnet, and the other methods have spin only where it found one. Wavenumbers are with the slab held still, so by the reduced mass the stretch of a bond to one of its atoms is too low, by up to about half where that atom is much the lighter. Reactants and products are each at their lowest found, and apart, from runs that aren't among those timed here. Atoms count as bonded within 1.22 times the sum of their covalent radii plus 0.1 Å, and hollows of different stacking aren't told apart.", "search": "The learned potential PET-MAD began 32 scans, and refined the lowest, which it also tried at 24 other places. Another learned potential climbed from 32 copies of the lowest tops. DFT tried 3 of the lowest paths, and a lower one may exist. Moves between sites and conformers are taken to be faster than the step. One calculator jumped between all these structures, which is the likely cause of any warning on its trajectory's energy.", "known_errors": ["Against 15 barriers of small molecules on Ru, Rh, Ir and NiAl, derived from measurements (three are those of functionals that match molecular beams, one of them RPBE), the mean absolute error was 0.41 eV (46% of the mean size) in rev-vdW-DF2, 0.50 (55%) in r²SCAN+rVV10, 0.35 (39%) in optB88-vdW and 0.16 (18%) in RPBE. On average rev-vdW-DF2 put the 7 from the gas 0.56 eV (77%) too low, the 5 splittings on the surface 0.29 eV (31%) too low and the 3 recombinations 0.28 eV (22%) too high. In rev-vdW-DF2, 29 differences between them of over 0.2 eV (0.87 on average) were 58% off, and 86% had the right sign. So rev-vdW-DF2 missed our pass mark (0.2 eV and 25%, with differences under 50% off and 85% right in sign). RPBE met it. Trends between faces are barely tested. No measured case had a halogen, a precursor or a large ligand, or was on Mo or a silicide.", "In all 26 whole reactions that were checked against tabulated enthalpies (of metal halides, carbonyls and RuO₄), all four methods put the way from the gaseous precursor to the film too far uphill, by a mean 1.6 to 1.9 eV a molecule (47% to 57% of the mean size). Their spread doesn't show this error, and how it's shared among the steps is unknown.", "A random 162 steps were searched again on PET-MAD alone, about three times as hard and from another seed. In rev-vdW-DF2 its top was over 0.1 eV lower (about 14% of a typical barrier) in 24, and that much higher in 11. Only 10 of the lower ones were converged saddles that lead to the products, and those were at most 0.5 eV lower.", "As a test of the program alone, VASP made r²SCAN+rVV10 single points on the same structures for 1099 steps of smaller fragments without spin. Its barriers differed from our DFT code's by a mean 0.004 eV (0.6% of their mean size), and by at most 0.03."], "outcome": "On the lowest proposed path DFT couldn't converge this step's saddle, so the barrier is only an estimate, which may be too high or too low. The top is no stationary point: DFT relaxed it with its reacting coordinates held where PET-MAD's path was highest, and with springs on any other bond within the adsorbate that was about to part. ", "reaction_energy_eV": {"rev-vdW-DF2": -1.11, "r²SCAN+rVV10": -1.0, "optB88-vdW": -1.16, "RPBE": -1.51, "range": "0.51 eV, 43% of their mean size (0.16 eV without RPBE)", "signs": "agree"}, "in_rev-vdW-DF2": {"apart": {"Ir(CH3C(O)CHC(CH2)O)(acac)2*": "Ir to 2 Al and 1 Ir; C to 1 Ir (×6); C to 1 Al; O to 1 Al (×4); C to 1 Al and 1 Ir", "Ir(acac)2*": "Ir to 1 Ir; O to 1 Al (×3); C to 1 Ir (×3); C to 1 Al and 1 Ir", "CH3C(O)CHC(CH2)O*": "C to 1 Ir (×2); C to 1 Al; O to 1 Al (×2)"}, "at_the_top": {"bonds_to_the_slab_Å": {"Ir1–Ir(s)": [2.55, 2.75], "Ir1–Al(s)": [2.76, 3.01], "C2–Ir(s)": [2.19], "O6–Al(s)": [1.79], "O20–Ir(s)": [2.16], "C21–Ir(s)": [2.19], "C23–Ir(s)": [2.2], "O28–Al(s)": [1.89], "O34–Al(s)": [1.98]}, "own_bonds_Å": {"C2–C5": 1.51, "C5–O6": 1.3, "C5–C7": 1.39, "C7–C9": 1.44, "C9–C10": 1.53, "C9–O14": 1.25, "C15–C19": 1.5, "C19–O20": 1.25, "C19–C21": 1.47, "C21–C23": 1.48, "C23–C24": 1.51, "Ir1–O28": 2.05, "C23–O28": 1.42, "C29–C33": 1.49, "Ir1–O34": 2.04, "C33–O34": 1.32, "C33–C35": 1.38, "C35–C37": 1.41, "C37–C38": 1.5, "Ir1–O42": 2.03, "C37–O42": 1.28}, "bader_charge_e": -2.01, "bader_charges_e": {"Ir1": 0.69, "C2": -0.16, "C5": 0.7, "O6": -1.31, "C7": -0.07, "C9": 0.89, "C10": -0.0, "O14": -1.12, "C15": 0.01, "C19": 0.84, "O20": -1.08, "C21": -0.13, "C23": 0.35, "C24": 0.01, "O28": -1.17, "C29": 0.01, "C33": 0.62, "O34": -1.23, "C35": -0.02, "C37": 0.77, "C38": 0.02, "O42": -1.05}, "work_function_eV": {"clean": 5.18, "with_it": 3.93}, "d_band_centre_of_the_bonded_atoms_when_clean_eV": -1.7, "largest_move_of_a_slab_atom_Å": 0.32, "wavenumbers_cm-1": "16 31 50 54 58 65 71 80 89 100 103 109 113 116 121 131 139 158 161 166 189 202 204 218 239 241 243 248 266 271 286 301 304 324 361 410 442 445 449 466 506 514 515 527 568 570 605 605 621 628 652 672 683 715 761 782 792 871 886 919 926 936 944 947 984 988 990 994 996 1005 1011 1018 1022 1061 1080 1094 1152 1170 1185 1194 1205 1257 1319 1322 1340 1341 1347 1348 1353 1363 1398 1400 1400 1404 1409 1411 1416 1424 1426 1428 1435 1464 1491 1536 1557 1571 2876 2915 2918 2928 2935 2951 2951 2963 2974 2985 2999 3007 3017 3027 3031 3038 3050 3055 3085 3103", "structure_Å": "Ir1 0.00 0.00 2.00; C2 1.64 5.65 2.08; H3 2.61 6.06 2.43; H4 0.87 6.27 2.56; C5 1.53 4.24 2.62; O6 1.71 3.24 1.81; C7 1.27 3.97 3.96; H8 1.14 4.82 4.63; C9 1.17 2.65 4.52; C10 0.83 2.58 6.01; H11 1.45 1.81 6.49; H12 -0.22 2.26 6.11; H13 0.96 3.53 6.54; O14 1.31 1.56 3.93; C15 -2.49 4.62 3.94; H16 -1.71 5.35 4.20; H17 -2.48 3.79 4.67; H18 -3.48 5.09 3.99; C19 -2.26 4.09 2.55; O20 -1.26 4.51 1.92; C21 -3.19 3.07 2.06; H22 -4.13 3.06 2.62; C23 -2.64 1.71 1.87; C24 -3.32 0.63 2.69; H25 -4.41 0.73 2.61; H26 -3.01 0.74 3.74; H27 -3.03 -0.39 2.38; O28 -1.23 1.64 1.84; C29 2.56 -3.27 3.29; H30 2.74 -3.70 4.28; H31 2.24 -4.06 2.59; H32 3.50 -2.87 2.87; C33 1.52 -2.20 3.35; O34 1.34 -1.52 2.23; C35 0.80 -1.97 4.51; H36 1.08 -2.59 5.37; C37 -0.26 -1.07 4.73; C38 -0.90 -1.02 6.09; H39 -0.17 -0.66 6.83; H40 -1.76 -0.35 6.09; H41 -1.22 -2.03 6.41; O42 -0.75 -0.26 3.87; Al(s) -0.84 1.68 -0.01; Al(s) 1.61 -1.90 0.30; Ir(s) -0.89 -1.04 -0.15; Ir(s) 1.53 0.66 -0.19; Ir(s) 1.51 6.01 -0.08; Al(s) 1.57 3.36 0.03; Ir(s) -0.96 4.26 -0.21; Ir(s) -3.37 2.49 -0.05"}}, "notes": ["Whatever has over nine atoms other than H is in a wider cell than the rest. Each energy is taken against its own cell's clean slab.", "In RPBE the top lies below the reactants or the products, so the barrier is only the rise to the higher of those."], "run_times": ["a search for a fragment's poses with the learned potential PET-MAD (154 atoms): 1,915 s on 16 vCPUs (AMD EPYC).", "a search for a step's saddles with the learned potential PET-MAD (154 atoms): 2,337 s on 16 vCPUs (AMD EPYC).", "rev-vdW-DF2 search for a saddle and its ends in our DFT code, with the learned potential PET-MAD choosing the steps, 2 runs (154 atoms): 4,693 to 9,290 s each on 16 vCPUs (Intel Xeon).", "rev-vdW-DF2 relaxation of a slab in our DFT code (112 atoms): 81 s on 16 vCPUs (AMD EPYC).", "rev-vdW-DF2 single point on a slab in our DFT code, with a search for lower electronic states, 3 runs (112 to 154 atoms): 55 to 534 s each on 16 vCPUs (AMD EPYC, Intel Xeon).", "r²SCAN+rVV10 single point on a slab in our DFT code, with a search for lower electronic states, 2 runs (112 to 154 atoms): 202 to 317 s each on 16 vCPUs (AMD EPYC, Intel Xeon).", "optB88-vdW single point on a slab in our DFT code, with a search for lower electronic states, 2 runs (112 to 154 atoms): 72 to 88 s each on 16 vCPUs (AMD EPYC).", "RPBE single point on a slab in our DFT code, with a search for lower electronic states, 2 runs (112 to 154 atoms): 48 to 88 s each on 16 vCPUs (AMD EPYC, Intel Xeon).", "searches for saddles and their ends with a learned potential, and not DFT (154 atoms): 47 s on one shared H100.", "rev-vdW-DF2 force constants of an adsorbate by finite differences in our DFT code, 7 runs (154 atoms): 1,065 to 3,617 s each on 16 vCPUs (AMD EPYC, Intel Xeon)."]}